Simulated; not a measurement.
{"formula": "Ca2HfTiO6", "space_group": "P2_1/c", "property": "spin–orbit splittings at the band edges", "method": {"name": "r²SCAN with spin–orbit coupling", "program": "dft", "known_error": "In our tests on 11 semiconductors with no atom heavier than tellurium, r²SCAN's split-off energies were typically 5% under the measured ones (in Carrier and Wei, arXiv:cond-mat/0403409), while its gaps are usually too narrow, and its spin splittings have had only one test against measurement (Sakano et al., arXiv:1205.3005)."}, "notes": ["The bands, and so the gap, were made self-consistent with spin–orbit coupling, with no atom moved.", "The crystal has an inversion, which with time reversal keeps every level twofold, so no band's spins are split.", "The remaining notes are on the crystal's structure and ground state.", "In a wide-gap oxide of Ti, V, Nb, Ta, Mo or W, the gap in r²SCAN is typically 0 to 15% below the measured edge of absorption, by our tests."], "caution": "Some of these results are doubtful; see the notes after them.", "structure": {"cell": {"a": 5.458, "b": 5.6, "c": 9.501, "beta": 124.85}, "sites": [["Ca", "4e", 0.2618, 0.0479, 0.7501], ["Hf", "2a", 0, 0, 0], ["Ti", "2d", 0.5, 0, 0.5], ["O", "4e", 0.1656, 0.0288, 0.2572], ["O", "4e", 0.2587, 0.6991, 0.0477], ["O", "4e", 0.3524, 0.2117, 0.0489]], "relaxed_in": "r²SCAN", "starting_structure": "a calculated one from the Alexandria database"}, "values": {"r²SCAN_gap_without_the_coupling_eV": 3.46, "r²SCAN_gap_with_the_coupling_eV": 3.44, "valence_top_at": "Γ", "conduction_bottom_at": "Γ", "valence_spin_splitting_meV": 0, "valence_spin_splitting_coefficient_α_eV_Å": 0, "conduction_spin_splitting_meV": 0, "conduction_spin_splitting_coefficient_α_eV_Å": 0}, "ground_state": {"method": "r²SCAN", "program": "dft", "energy_above_hull_meV_per_atom": 12, "magnetic_order": "none"}, "notes_on_the_results": {"notes": ["Without the coupling, the valence edge at Γ has three levels within 91 meV. With it, the second pair of levels there lies 38 meV lower than the first, and the third 134 meV lower. The closest fit to one threefold level has a split-off energy of 86 meV. That doesn't count as a value, since without the coupling another level lies only 109 meV beyond them, and may be among those pairs.", "Without the coupling, the conduction edge isn't a threefold level that lies clear of the other bands, so it gets no split-off energy."]}, "run_times": {"this_property": ["r²SCAN+SOC single point with band energies (20 atoms, 36 k-points, with a search for the band edges over many further k-points): 18 s on 16 vCPUs (AMD EPYC)."]}}